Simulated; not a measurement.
{"formula": "CaCu3Se3", "space_group": "R-3", "property": "orbital make-up of the electronic states", "method": {"name": "r²SCAN, with Löwdin's projections of the states", "program": "our DFT code", "known_error": "In our tests on 61 crystals, our DFT code and VASP agreed within 0.05 eV on a centre and 1 point on a share nine times in ten, but another choice of orbitals often changes a share by 10 to 60% of itself, and typically moves a centre by 0.1 eV, or by 0.3 for an early metal's d and 0.7 for a metal's p."}, "notes": ["Our DFT code projects the states on free atoms' orbitals, made orthogonal by Löwdin's method, and our own script averages over energy, so counts and shares are approximate.", "A shell's centre is the mean energy of the middle 80% of its filled states, over all its element's atoms, and its marks are the means around their 10% and 90% points. Its count includes its share of the bonds, so a formally empty shell has one too.", "Energies are from the Fermi level, and states are counted down to −12 eV, or −17 for Se 4p. A shell may have gaps between its marks, so its centre is a mean and needn't be a level. Weight in a distant band can pull a mark far out, and the centre too.", "Densities of states are of both spins, and are converged to about 5%, except beside narrow peaks and in dips. Those at the Fermi level are averaged over about 0.1 eV, so beside a steep edge they take in its tail.", "The rest of the states lies in shells that aren't named, such as most elements' outer s, or in no orbital, as between the atoms. Most metals' empty p shells aren't projected on, so their neighbours' counts and shares take in part of that weight.", "The empty d shell of Ca is projected on for the shares, and not for the counts.", "The d shell of Ca is wide enough to take in part of the neighbours' states, so its weight at the Fermi level can be too high.", "These states are calculated without spin–orbit coupling, which would split Se 4p."], "values": {"filled_shells": {"Cu 3d": {"electrons_per_atom": 9.7, "centre_eV": -2.15, "lower_mark_eV": -3.8, "upper_mark_eV": -0.8}, "Se 4p": {"electrons_per_atom": 5.0, "centre_eV": -3.38, "lower_mark_eV": -5.3, "upper_mark_eV": -0.5}}, "states_at_the_fermi_level_per_eV_per_atom": 0.58, "mean_states_per_eV_per_atom_in_ranges_from_the_fermi_level": {"−1.5 to 0 eV": 0.98, "−0.3 to 0 eV": 0.9, "0 to 0.3 eV": 0.38, "0 to 1.5 eV": 0.096}, "shares_at_the_fermi_level_percent": {"Se 4p": 51, "Cu 3d": 43, "Ca 3d": 4, "the rest": 3}, "states_at_the_fermi_level_per_eV_per_atom_of_its_element": {"Ca 3d": 0.14, "Cu 3d": 0.57, "Se 4p": 0.68}}, "structure": {"cell": {"a": 6.907, "c": 20.586}, "sites": [["Ca", "6c", 0, 0, 0.1663], ["Cu", "18f", 0.0017, 0.342, 0.6257], ["Se", "18f", 0.0011, 0.3283, 0.413]], "relaxed_in": "r²SCAN", "starting_structure": "a calculated one from the Alexandria database"}, "ground_state": {"method": "r²SCAN", "program": "our DFT code", "energy_above_hull_meV_per_atom": 47, "magnetic_order": "none"}, "notes_on_the_results": {"notes": ["Within 1.5 eV of the Fermi level the density of states, per eV and atom and averaged over about 0.1 eV, is highest (1.44) at the lower end of that range. Within 1.5 eV of the Fermi level it is lowest (0.000) at +1.35 eV."]}, "run_times": {"this_property": ["Our DFT code, r²SCAN single point with density of states, 2 runs (14 atoms, 6×6×6 k-mesh, 12×12×12 k-mesh for the density of states): 54 to 60 s each on 16 vCPUs (AMD EPYC).", "Of these, the runs added for the analysis of the shells (methods run: r²SCAN) used 16 vCPU-minutes.", "Of these, the runs added for the analysis of the Fermi level (methods run: r²SCAN) used 14 vCPU-minutes.", "A calculation may also rest on runs that weren't added for it."]}}